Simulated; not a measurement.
{"title": "HF splitting its H–F bond over YF₂ and O, with H₂O as the proton's relay, on fluorinated bixbyite Y₂O₃(111), with 9.3 F per nm², at site 2", "sort": "a cation's further halogenation", "process": "chemical etching, by neutral molecules or atoms in a vacuum, with no ions, light or solvent", "equation": "*YF₂ + *O + HF(g) + H₂O(g) → *YF₂–F + *O–H + H₂O(g)", "notation": "A star marks an atom that is bound to the rest of the solid, a dot a dangling bond, and (g) one molecule or atom in the gas. A cation is written with every halogen that touches it, shared ones included, and without its other anions, so that isn't its valence.", "surface": "fluorinated bixbyite Y₂O₃(111), with 9.3 F per nm².", "molecules": ["HF, hydrogen fluoride", "H₂O, water"], "series": [{"series": "A molecule parts over two of the surface's atoms (the etchant: HF; the surface: fluorinated bixbyite Y₂O₃(111), with 9.3 F per nm²; the site: 2; the cation's halogens: F₂; the atoms to which its halves are drawn: Y and O)", "what_changes": "the proton's relay", "here": "H₂O"}, {"series": "A molecule parts over two of the surface's atoms (the etchant: HF; the proton's relay: H₂O; the cation's halogens: F₂; the atoms to which its halves are drawn: a cation and O)", "what_changes": "the surface and its site", "here": "fluorinated bixbyite Y₂O₃(111), with 9.3 F per nm²; site 2, Y and O"}], "method": {"slab": "The slab was cut from the bulk crystal, with 3 trilayers, of which the lowest is held. Some of the top layer's O were each exchanged for two F, at places that were sought with the learned potential PET-MAD and ranked in r²SCAN+rVV10. That layer is a disordered oxyfluoride, with one F in six below the plane of its Y, and one in the next trilayer. Its back is bare and relaxed. For this record DFT relaxed all but the 40 held atoms of the slab's 129 (Y₄₈O₆₃F₁₈), in a periodic cell of 14.97 by 14.97 Å at 120° (1.94 nm²) that is 25 Å high. The cell's sides and the held atoms' places were set beforehand, with our DFT code, another plane-wave PAW code.", "dft": "Plane-wave PAW DFT in VASP 6.6.1, with a cutoff of 500 eV, the Γ point alone, Gaussian smearing of 0.01 eV and a dipole correction. Each gas is one molecule in a box, at the same cutoff. The PAW datasets are VASP's F_GW_new, H_GW, O_GW_new and Y_sv, whose projectors are applied in real space on slabs. Structures were converged on r²SCAN+rVV10's own forces, to 0.03 eV/Å unless a doubt says otherwise, by our optimiser, in which a learned potential only chooses the next point. Each energy is then a single point from a fresh start, with its total moment held at a whole number. Where a closed shell on a slab had orbitals that polarise easily, or a narrow gap, a start with opposed moments was tried too, and a triplet if that won, if the gap was narrow or, in r²SCAN+rVV10, if one atom had filled and empty levels close together. A molecule with a small gap was tried at other total moments. Other methods began from r²SCAN+rVV10's moments, and on a slab kept an open shell's total. The lowest state is given, and that search can miss a lower one. The values in HSE06-D3(BJ), rev-vdW-DF2 and RPBE are such single points on r²SCAN+rVV10's structures, and not those methods' own minima or saddles. RPBE has no dispersion term, so can put a state that dispersion binds, as it does a large adsorbed molecule, far too high. Short launches in RPBE start each run, seed its spins, and print the charges of r²SCAN+rVV10's orbitals, which they then hold still. Their energies and forces, of which VASP can warn, aren't used. HSE06's exact exchange is on VASP's coarser grid (PRECFOCK = Fast), which by an estimate puts about 1% of such cases off by 0.02 to 0.05 eV, or over 10% of a small value.", "search": "Paths were searched with the potential PET-MAD (PET-MAD-S 1.6, learned from r²SCAN without spin), with D3(BJ) added. From 4 choices of reacting atoms it relaxed 174 poses with the bonds half made, tried to climb from 25 of them to saddles, and drove the bonds from 16 other starts, and found 27 paths, repeats included. One of the lowest paths was then tried in DFT. A lower path, or another reaction altogether, may exist. Any barrier between the gas and the path's start wasn't searched for in DFT. Beside those counts, a second search from 35 new starts, with another learned potential, offered DFT one further path. The lowest product was also sought by a second search, from new starts.", "zero_point_terms": "They are harmonic, from the vibrations of 14 atoms at and around the reacting bonds, with all the others held. DFT's are from central differences of 0.03 Å, which soften the turning of an X–H, so that a free H₂'s or HF's reads up to about 200i cm⁻¹. "}, "known_errors": ["This sort of step hasn't been checked against measurements. Where 17 saddles from the same search were set against experiments, mostly for small molecules on silicon and metals, r²SCAN+rVV10's energy from the gas was off by 0.38 eV on average (70% of their mean size), and too low in 16. These checks, and any counts of repeated searches, are from calculations in our DFT code, another code. The quickest 26 of 28 steps that were searched afresh in both codes had the same sort of outcome, though in one a search found only a part of the path. Their r²SCAN+rVV10 barriers and other energies differed by a mean 0.018 eV (under 2%), and by at most 0.05 eV but for two reaction energies (0.13 and 0.28 eV), whose searches probably found different products. The other 2 weren't compared.", "In a random 44 steps with a whole barrier, a harder search from another seed moved that by a mean 0.04 eV (3%), and lowered no highest saddle by over 0.05 eV, but in two it found only a barrier 0.3 or 0.5 eV (5 or 48%) higher. Of eight with a partial or stray path, it lowered one by 1.05 eV (75% of those barriers' mean). Of 11 with no barrier, it gave a saddle in one. ", "Energies are electronic ones, extrapolated to no smearing, with no zero-point, thermal or entropy terms and no spin–orbit coupling. They hold for this slab and coverage, and the slab's size wasn't varied for this case."], "doubts": ["Some of these results are doubtful; see the notes after them."], "reacting_bonds": {"mechanism_searched": "The molecule's F goes to Y. Its H goes to O. The proton goes by way of H₂O, which takes it and gives up one of its own.", "site_and_mechanism": "over two bonded atoms", "bonds_to_form": ["Y105–F130", "O132–H131", "O119–H133"], "bonds_to_break": ["F130–H131", "O132–H133"], "bonds_free_to_break_or_stay": ["Y105–O119"]}, "outcome": "No barrier was found along this path. DFT followed it downhill to the reacted state. It starts 0.69 eV below the reactants apart, with the gas's nearest atom 2.9 Å from one of the surface's. The gas can also stay whole, as the adsorbed complex, and the barrier from that is unknown. The step's largest rise is from the path's end to the products apart.", "values": [{"quantity": "barrier from the path's start to its end", "definition": "No saddle was found, in r²SCAN+rVV10. The other methods didn't test that.", "eV": {"r²SCAN+rVV10": 0.0}}, {"quantity": "largest rise", "definition": "Each method's own largest rise from one state to a later one, between the reactants and the products, among the states that it calculated. In r²SCAN+rVV10 it's from the path's end to the products apart.", "eV": {"r²SCAN+rVV10": 0.61, "HSE06-D3(BJ)": 0.58, "rev-vdW-DF2": 0.56, "RPBE": 0.36}, "agreement": "The slab's 3 methods with dispersion span 0.05 eV, or 8% of r²SCAN+rVV10's value.", "zero_point_term_to_add_eV": {"r²SCAN+rVV10": -0.09}}, {"quantity": "adsorption energy", "definition": "The energy of the adsorbed complex less that of the reactants apart. It's negative where the gas binds, before it reacts. Only places near the reacting sites were searched.", "eV": {"r²SCAN+rVV10": -1.37, "HSE06-D3(BJ)": -1.24, "rev-vdW-DF2": -1.15, "RPBE": -0.39}, "agreement": "The slab's 3 methods with dispersion agree on the sign, and span 0.22 eV, or 16% of r²SCAN+rVV10's value. RPBE, without dispersion, has the same sign as r²SCAN+rVV10.", "zero_point_term_to_add_eV": {"r²SCAN+rVV10": 0.18}}, {"quantity": "reaction energy", "definition": "The energy of the products apart less that of the reactants apart. It's negative where the step releases energy. The surface after was relaxed from this path's end, and may not be in its lowest form.", "eV": {"r²SCAN+rVV10": -1.62, "HSE06-D3(BJ)": -1.53, "rev-vdW-DF2": -1.43, "RPBE": -1.0}, "agreement": "The slab's 3 methods with dispersion agree on the sign, and span 0.19 eV, or 12% of r²SCAN+rVV10's value. RPBE, without dispersion, has the same sign as r²SCAN+rVV10.", "zero_point_term_to_add_eV": {"r²SCAN+rVV10": 0.11}}, {"quantity": "reaction energy before anything leaves", "definition": "The energy of the path's end less that of the reactants apart.", "eV": {"r²SCAN+rVV10": -2.23, "HSE06-D3(BJ)": -2.11, "rev-vdW-DF2": -1.99, "RPBE": -1.36}, "agreement": "The slab's 3 methods with dispersion agree on the sign, and span 0.24 eV, or 11% of r²SCAN+rVV10's value. RPBE, without dispersion, has the same sign as r²SCAN+rVV10.", "zero_point_term_to_add_eV": {"r²SCAN+rVV10": 0.2}}, {"quantity": "desorption energy of what leaves", "definition": "The energy of the products apart less that of the path's end. It includes the surface's relaxation afterwards, and no barrier to it was searched for.", "eV": {"r²SCAN+rVV10": 0.61, "HSE06-D3(BJ)": 0.58, "rev-vdW-DF2": 0.56, "RPBE": 0.36}, "agreement": "The slab's 3 methods with dispersion agree on the sign, and span 0.05 eV, or 8% of r²SCAN+rVV10's value. RPBE, without dispersion, has the same sign as r²SCAN+rVV10.", "zero_point_term_to_add_eV": {"r²SCAN+rVV10": -0.09}}], "notes": ["A separate search over sites and conformers found no product of this equation alone that lies more than 0.05 eV below this path's."], "states": {"about": "All of these are r²SCAN+rVV10's, unless a key names another method. An atom's number is its place in the cell, and a bonded neighbour is any atom within about 1.3 times the sum of the covalent radii, which at a saddle can be a mere contact. Energies count from the surface before the step, with any arriving gas far away. Stiff vibrations are the harmonic ones above 1300 cm⁻¹, of the atoms around the reacting bonds alone. A slab's gap and edges are those of the whole thin slab at its k-points, surface states and underside included, so they aren't the material's own. Where a molecule has no bound empty level, its LUMO is a state of its box. The dipole is the whole cell's, and is positive where its positive end is on top. Bader's charges are from VASP's smooth valence density, in basins that critic2 found, and in tests lay up to 0.23 e from those of our DFT code (about 6% of Si's, and 10% of H's). Bader's charges are left out where their basins were doubtful, and on a slab with covalent bonds between like atoms, where their signs can mislead. Hirshfeld's are on another scale, and are usually several times smaller. ", "in_order": [{"state": "the surface before the step", "is": "a minimum", "lengths_Å": {"Y105–O119": 2.22}, "bonded_neighbours_Å": {"Y105": "O86 2.20, O119 2.22, O81 2.28, O89 2.33, F116 2.29, F122 2.38", "O119": "Y100 2.16, Y98 2.21, Y105 2.22"}, "bader_charges_e": {"Y105": 2.27, "O119": -1.42}, "gap_eV": {"r²SCAN+rVV10": 3.57, "HSE06-D3(BJ)": 4.44}, "band_edges_from_the_vacuum_eV": {"r²SCAN+rVV10": {"highest_filled": -5.62, "lowest_empty": -2.05}, "HSE06-D3(BJ)": {"highest_filled": -6.3, "lowest_empty": -1.87}}, "dipole_e_Å": 0.09}, {"state": "the first arriving gas", "is": "a molecule of HF", "lengths_Å": {"F130–H131": 0.92}, "stiff_vibrations_per_cm": [4055], "bonded_neighbours_Å": {"F130": "H131 0.92", "H131": "F130 0.92"}, "bader_charges_e": {"F130": -0.77, "H131": 0.77}, "homo_lumo_gap_eV": {"r²SCAN+rVV10": 9.72, "HSE06-D3(BJ)": 10.73}}, {"state": "the second arriving gas", "is": "a molecule of H₂O", "lengths_Å": {"O132–H133": 0.96}, "stiff_vibrations_per_cm": [1629, 3778, 3882], "bonded_neighbours_Å": {"O132": "H133 0.96, H134 0.96", "H133": "O132 0.96"}, "bader_charges_e": {"O132": -1.25, "H133": 0.62}, "homo_lumo_gap_eV": {"r²SCAN+rVV10": 7.19, "HSE06-D3(BJ)": 7.95}}, {"state": "the adsorbed complex", "is": "a minimum off the path, the lowest that was found with the gas whole, which may lie at another site", "energy_eV": -1.37, "lengths_Å": {"O132–H131": 4.64, "F130–H131": 0.97, "O132–H133": 0.96, "O132–Y94": 2.44, "F130–Y105": 2.49}, "stiff_vibrations_per_cm": [1611, 3108, 3360, 3819], "bonded_neighbours_Å": {"Y94": "O91 2.19, O92 2.22, O86 2.30, O69 2.30, O132 2.44, F112 2.37, F124 2.42", "Y105": "O86 2.19, O119 2.23, O81 2.29, O89 2.35, F122 2.38, F116 2.47, F130 2.49", "F130": "H131 0.97, Y105 2.49", "H131": "F130 0.97", "O132": "H133 0.96, H134 0.99, Y94 2.44", "H133": "O132 0.96"}, "bader_charges_e": {"Y94": 2.26, "Y105": 2.26, "F130": -0.81, "H131": 0.78, "O132": -1.33, "H133": 0.66, "sum over the atoms from the gas": -0.01}, "gap_eV": {"r²SCAN+rVV10": 3.56, "HSE06-D3(BJ)": 4.43}, "dipole_e_Å": 0.12, "other_bonds_since_the_reactants": "Y94–O132 formed, and Y94–F122 parted"}, {"state": "the path's start", "is": "no minimum, but the point from which DFT's free relaxation began, as the potential's search placed it", "energy_eV": -0.69, "lengths_Å": {"Y105–F130": 3.67, "O132–H131": 1.64, "O119–H133": 2.9, "F130–H131": 0.95, "O132–H133": 0.96, "Y105–O119": 2.24}}, {"state": "the path's end", "is": "a minimum", "energy_eV": -2.23, "lengths_Å": {"Y105–F130": 2.1, "O132–H131": 0.99, "O119–H133": 0.99, "F130–H131": 1.58, "O132–H133": 1.69, "Y105–O119": 2.47}, "stiff_vibrations_per_cm": [1651, 3122, 3263, 3834], "bonded_neighbours_Å": {"Y105": "F130 2.10, F116 2.32, F122 2.41, O86 2.27, O89 2.32, O81 2.41, O119 2.47", "O119": "H133 0.99, Y100 2.28, Y98 2.33, Y105 2.47", "F130": "Y105 2.10", "H131": "O132 0.99", "O132": "H134 0.96, H131 0.99", "H133": "O119 0.99"}, "bader_charges_e": {"Y105": 2.3, "O119": -1.47, "F130": -0.8, "H131": 0.71, "O132": -1.33, "H133": 0.7}, "gap_eV": {"r²SCAN+rVV10": 3.55, "HSE06-D3(BJ)": 4.42}, "dipole_e_Å": -0.12}, {"state": "the surface after the step", "is": "a minimum", "lengths_Å": {"Y105–F130": 2.09, "O119–H133": 0.99, "Y105–O119": 2.63}, "stiff_vibrations_per_cm": [3358], "bonded_neighbours_Å": {"Y105": "F130 2.09, F116 2.32, F122 2.39, O86 2.25, O89 2.29, O81 2.37, O119 2.63", "O119": "H133 0.99, Y100 2.25, Y98 2.29, Y105 2.63", "F130": "Y105 2.09", "H133": "O119 0.99"}, "bader_charges_e": {"Y105": 2.28, "O119": -1.45, "F130": -0.79, "H133": 0.69}, "gap_eV": {"r²SCAN+rVV10": 3.56, "HSE06-D3(BJ)": 4.43}, "band_edges_from_the_vacuum_eV": {"r²SCAN+rVV10": {"highest_filled": -5.94, "lowest_empty": -2.38}, "HSE06-D3(BJ)": {"highest_filled": -6.63, "lowest_empty": -2.21}}, "dipole_e_Å": -0.26}, {"state": "the leaving gas", "is": "a molecule of H₂O", "lengths_Å": {"O132–H131": 0.96}, "stiff_vibrations_per_cm": [1636, 3784, 3887], "bonded_neighbours_Å": {"H131": "O132 0.96", "O132": "H131 0.96, H134 0.96"}, "bader_charges_e": {"H131": 0.62, "O132": -1.24}, "homo_lumo_gap_eV": {"r²SCAN+rVV10": 7.2, "HSE06-D3(BJ)": 7.96}}]}, "structures": {"about": "Positions in Å of the reacting groups and the atoms that hold them, with the vacuum along +z. The minima and saddles are r²SCAN+rVV10's. The slab is periodic in its plane, so two bonded atoms may be printed a cell apart.", "the path's start": "O81 1.91 1.20 12.18; O86 0.19 4.26 12.31; O89 3.53 4.26 12.40; Y98 -1.73 3.15 12.90; Y100 0.00 0.12 12.93; Y105 1.73 3.14 13.42; F116 3.62 2.10 14.20; O119 -0.14 2.03 13.96; F122 1.82 5.37 14.23; F130 1.13 2.91 17.03; H131 0.30 2.53 17.32; O132 -1.21 1.91 17.47; H133 -1.46 1.85 16.53; H134 -1.28 1.01 17.80", "the path's end": "O81 1.87 1.18 12.21; O86 0.17 4.20 12.36; O89 3.56 4.28 12.43; Y98 -1.77 3.18 12.87; Y100 0.02 0.02 12.86; Y105 1.83 3.20 13.53; F116 3.75 2.03 14.10; O119 -0.22 1.94 14.08; F122 1.81 5.52 14.14; F130 1.76 3.24 15.63; H131 0.58 2.68 16.51; O132 -0.28 2.22 16.73; H133 -0.31 1.93 15.07; H134 -0.05 1.50 17.33"}, "notes_on_the_results": {"doubts": ["The ending has many forms. This is the lowest that a search found in this cell, and an adsorbate may bring about a lower one. The slab's highest filled level lies in its lower half, about 0.6 eV inside the upper half's gap. The slab's lowest empty level lies in its lower half, about 0.6 eV inside the upper half's gap."]}, "run_times": ["search for the step's paths with the learned potential PET-MAD and D3(BJ) (134 atoms): 3,176 s on 16 vCPUs (AMD EPYC).", "starts for a second search with the learned potential PET-MAD and D3(BJ) (134 atoms): 445 s on 8 vCPUs (AMD EPYC).", "searches for saddles and their ends with a learned potential, and not DFT (134 atoms): 89 s on one shared H100.", "single points on a second search's paths with the learned potential PET-MAD and D3(BJ) (134 atoms): 119 s on 4 vCPUs (AMD EPYC).", "r²SCAN+rVV10 relaxation in VASP, with the learned potential PET-MAD choosing the steps, 9 runs (129 to 134 atoms): 915 to 2,518 s each on 32 vCPUs (AMD EPYC, Intel Xeon).", "r²SCAN+rVV10 single point in VASP, after a rough start in RPBE, 11 runs (129 to 134 atoms): 496 to 919 s each on 32 vCPUs (AMD EPYC, Intel Xeon).", "r²SCAN+rVV10 relaxation of a molecule in VASP, with the learned potential PET-MAD choosing the steps, 3 runs (2 to 3 atoms): 79 to 112 s each on 8 vCPUs (AMD EPYC, Intel Xeon).", "r²SCAN+rVV10 single point of a molecule in VASP, after a rough start in RPBE, 3 runs (2 to 3 atoms): 91 to 96 s each on 8 vCPUs (AMD EPYC, Intel Xeon).", "r²SCAN+rVV10 search for saddles and their ends in VASP, with the learned potential PET-MAD choosing the steps (134 atoms): 3,875 s on 32 vCPUs (AMD EPYC).", "search for the lowest product with the learned potential PET-MAD and D3(BJ), 2 runs (131 to 134 atoms): 310 to 531 s each on 16 vCPUs (AMD EPYC).", "first guesses at the step's saddles with the learned potential PET-MAD and D3(BJ) (131 atoms): 595 s on 16 vCPUs (AMD EPYC).", "relaxations with a learned potential, and not DFT (131 atoms): 47 s on one shared H100.", "checks of the proposed structures with the learned potential PET-MAD and D3(BJ) (131 atoms): 26 s on 8 vCPUs (Intel Xeon).", "rev-vdW-DF2 single point of a molecule in VASP, after a rough start in RPBE, 3 runs (2 to 3 atoms): 32 to 38 s each on 8 vCPUs (AMD EPYC, Intel Xeon).", "RPBE single point of a molecule in VASP, after a rough start in RPBE, 3 runs (2 to 3 atoms): 19 to 27 s each on 8 vCPUs (AMD EPYC, Intel Xeon).", "HSE06-D3(BJ) single point of a molecule in VASP, after a rough start in RPBE, 3 runs (2 to 3 atoms): 25 to 37 s each on 8 vCPUs (AMD EPYC, Intel Xeon).", "rev-vdW-DF2 single point in VASP, after a rough start in RPBE, 4 runs (129 to 134 atoms): 655 to 695 s each on 16 vCPUs (AMD EPYC, Intel Xeon).", "RPBE single point in VASP, after a rough start in RPBE, 4 runs (129 to 134 atoms): 328 to 620 s each on 16 vCPUs (AMD EPYC).", "HSE06-D3(BJ) single point in VASP, after a rough start in RPBE, 4 runs (129 to 134 atoms): 1,857 to 3,008 s each on 32 vCPUs (AMD EPYC, Intel Xeon).", "r²SCAN+rVV10 force constants by finite differences in VASP, 4 runs (129 to 134 atoms): 9,603 to 18,205 s each on 32 vCPUs (AMD EPYC).", "r²SCAN+rVV10 force constants by finite differences in VASP, 3 runs (2 to 3 atoms): 263 to 430 s each on 8 vCPUs (AMD EPYC, Intel Xeon)."]}